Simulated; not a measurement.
{"formula": "C4H18N2O9P2Zn", "space_group": "P-1", "property": "orbital make-up of the electronic states", "method": {"name": "r²SCAN+rVV10, with Löwdin's projections of the states", "program": "our DFT code", "known_error": "In our tests on 61 crystals, our DFT code and VASP agreed within 0.05 eV on a centre and 1 point on a share nine times in ten, but another choice of orbitals often changes a share by 10 to 60% of itself, and typically moves a centre by 0.1 eV, or by 0.3 for an early metal's d and 0.7 for a metal's p."}, "notes": ["Our DFT code projects the states on free atoms' orbitals, made orthogonal by Löwdin's method, and our own script averages over energy, so counts and shares are approximate.", "A shell's centre is the mean energy of the middle 80% of its filled states, over all its element's atoms, and its marks are the means around their 10% and 90% points. Its count includes its share of the bonds, so a formally empty shell has one too.", "In our tests against measurement (in arXiv:1505.05245 and arXiv:2007.11150), r²SCAN put the d states of Zn and Cd 1.6 to 3.2 eV too high.", "Energies are from the valence-band top, and states are counted down to −12 eV, or −17 for Zn 3d. A shell may have gaps between its marks, so its centre is a mean and needn't be a level. Weight in a distant band can pull a mark far out, and the centre too.", "The shares of the highest filled and the lowest empty state are means over any states that are degenerate with them. Those within 0.3 eV can differ, since a flatter band nearby can outweigh that state.", "The remaining notes are on the crystal's structure and ground state.", "The gap in r²SCAN+rVV10 is typically 20 to 30% too narrow, by our tests."], "caution": "Some of these results are doubtful; see the notes after them.", "structure": {"cell": {"a": 8.089, "b": 8.67, "c": 8.737, "alpha": 88.09, "beta": 90.31, "gamma": 90.31}, "sites": [["N", "2i", 0.0309, 0.3049, 0.0979], ["N", "2i", 0.4486, 0.8714, 0.672], ["H", "2i", 0.0343, 0.2811, 0.2148], ["H", "2i", 0.0577, 0.0472, 0.6309], ["H", "2i", 0.0553, 0.4828, 0.8335], ["H", "2i", 0.0759, 0.7417, 0.95], ["H", "2i", 0.1534, 0.5177, 0.1032], ["H", "2i", 0.1246, 0.8324, 0.1912], ["H", "2i", 0.165, 0.1068, 0.0454], ["H", "2i", 0.1696, 0.2562, 0.9006], ["H", "2i", 0.2873, 0.2774, 0.0713], ["H", "2i", 0.2874, 0.7649, 0.1258], ["H", "2i", 0.3222, 0.8622, 0.6449], ["H", "2i", 0.3321, 0.0504, 0.4329], ["H", "2i", 0.3879, 0.6008, 0.9658], ["H", "2i", 0.4004, 0.9119, 0.9021], ["H", "2i", 0.4018, 0.0811, 0.7806], ["H", "2i", 0.4085, 0.0082, 0.1673], ["H", "2i", 0.4624, 0.1667, 0.5458], ["H", "2i", 0.4922, 0.7606, 0.6979], ["Zn", "2i", 0.258, 0.4562, 0.4679], ["C", "2i", 0.0286, 0.4761, 0.08], ["C", "2i", 0.1736, 0.2311, 0.0235], ["C", "2i", 0.4618, 0.9709, 0.8061], ["C", "2i", 0.4604, 0.0725, 0.4659], ["P", "2i", 0.0652, 0.7659, 0.5046], ["P", "2i", 0.4602, 0.4654, 0.7715], ["O", "2i", 0.0102, 0.155, 0.6461], ["O", "2i", 0.0681, 0.3318, 0.4135], ["O", "2i", 0.124, 0.89, 0.6131], ["O", "2i", 0.2109, 0.6725, 0.4505], ["O", "2i", 0.1912, 0.8298, 0.0984], ["O", "2i", 0.3542, 0.3808, 0.6565], ["O", "2i", 0.3382, 0.5717, 0.8628], ["O", "2i", 0.4161, 0.4196, 0.305], ["O", "2i", 0.4555, 0.6478, 0.1174]], "relaxed_in": "r²SCAN+rVV10", "starting_structure": "a measured one from the Crystallography Open Database"}, "values": {"filled_shells": {"N 2p": {"electrons_per_atom": 3.6, "centre_eV": -6.75, "lower_mark_eV": -9.8, "upper_mark_eV": -2.9}, "H 1s": {"electrons_per_atom": 0.6, "centre_eV": -5.69, "lower_mark_eV": -10.1, "upper_mark_eV": -3.1}, "Zn 3d": {"electrons_per_atom": 9.9, "centre_eV": -3.63, "lower_mark_eV": -5.4, "upper_mark_eV": -1.5}, "C 2p": {"electrons_per_atom": 3.0, "centre_eV": -4.83, "lower_mark_eV": -8.1, "upper_mark_eV": -2.9}, "P 3p": {"electrons_per_atom": 1.1, "centre_eV": -4.95, "lower_mark_eV": -7.4, "upper_mark_eV": -2.2}, "O 2p": {"electrons_per_atom": 5.1, "centre_eV": -2.83, "lower_mark_eV": -6.9, "upper_mark_eV": -0.5}}, "shares_within_0.3_eV_of_the_valence_band_top_percent": {"O 2p": 90, "Zn 3d": 7, "N 2p": 1, "the rest": 1}, "shares_within_0.3_eV_of_the_conduction_band_bottom_percent": {"H 1s": 25, "C 2p": 5, "O 2p": 4, "N 2p": 1, "P 3p": 1, "the rest": 63}, "shares_of_the_highest_filled_state_percent": {"O 2p": 91, "Zn 3d": 7, "the rest": 1}, "shares_of_the_lowest_empty_state_percent": {"H 1s": 28, "C 2p": 5, "O 2p": 3, "N 2p": 1, "the rest": 63}}, "ground_state": {"method": "r²SCAN+rVV10", "program": "our DFT code", "energy_above_hull_meV_per_atom": 63, "magnetic_order": "none"}, "notes_on_the_results": {"notes": ["What a shell has below the lowest energy that is counted, as in the 2s bands of N, O and F, is left out, so its count can be short. That limit may run through a band here, so the marks and centres of H 1s may depend on it.", "The rest of the states lies in shells that aren't named, such as most elements' outer s, or in no orbital, as between the atoms. At the conduction-band bottom it is so large that the named shells are a poor description. Most metals' empty p shells aren't projected on, so their neighbours' counts and shares take in part of that weight."]}, "run_times": {"this_property": ["Our DFT code, r²SCAN+rVV10 single point with density of states (72 atoms, 3×3×3 k-mesh, 7×7×7 k-mesh for the density of states): 2.5 min on 16 vCPUs (AMD EPYC)."]}}